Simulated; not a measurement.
{"formula": "Sc2MgZrRh4", "space_group": "R-3m", "property": "relaxed structure and formation energy", "method": {"name": "r²SCAN", "program": "dft", "known_error": "On alloys and other crystals with few anions or none in our tests, it missed measured formation enthalpies by 0.05 eV per atom and volumes by 1.5% on average. Its competing phases and elements may have used any of our builds. Put on one zero, their energies agreed within 0.13 meV per atom in nine of ten, but about one magnetic run in fifty ended in another state."}, "notes": ["A learned potential took the relaxation's first steps, and DFT finished it. No distortion of lower symmetry was looked for, except any that an order of spins or orbitals brings, so the crystal may be unstable against one.", "The hull is built from a list of measured and predicted phases of these elements, in the same method. Most of those were relaxed by a learned potential and then loosely by DFT, which in a few left the potential's cell as it was.", "In our tests the cohesive energies of 22 transition metals missed by 0.4 eV per atom on average, and a compound carries its elements' errors in proportion.", "The states at the Fermi level are averaged over about 0.1 eV.", "A label such as Rh1 counts that element's sites, in the structure's order.", "Our list of phases has no other structure of this formula, so none was compared."], "structure": {"cell": {"a": 4.535, "c": 22.109}, "sites": [["Sc", "6c", 0, 0, 0.2554], ["Mg", "3a", 0, 0, 0], ["Zr", "3b", 0, 0, 0.5], ["Rh", "6c", 0, 0, 0.1268], ["Rh", "6c", 0, 0, 0.3775]], "relaxed_in": "r²SCAN", "before_relaxation": {"source": "a calculated one from the Alexandria database", "space_group": "R-3m", "cell": {"a": 4.569, "c": 22.218}, "sites": [["Sc", "6c", 0, 0, 0.2552], ["Mg", "3a", 0, 0, 0], ["Zr", "3b", 0, 0, 0.5], ["Rh", "6c", 0, 0, 0.1266], ["Rh", "6c", 0, 0, 0.3773]]}}, "values": {"formation_energy_eV_per_atom": -0.949, "energy_above_hull_meV_per_atom": 13, "cohesive_energy_eV_per_atom": 5.6, "band_gap_eV": 0.0, "states_at_fermi_level_per_eV_per_atom": 0.26, "unenhanced_sommerfeld_coefficient_mJ_per_K2_per_mol_of_atoms": 0.61, "density_g_per_cm3": 7.81, "volume_Å3_per_atom": 16.41, "magnetic_order": "none", "dimensions_of_bonding": 3, "is_polar": false, "nearest_neighbours_Å": {"Sc–Rh": 2.7, "Zr–Rh": 2.71, "Mg–Rh": 2.79}, "neighbours": {"Sc": "8 Rh at 2.70 to 2.84 Å, 3 Mg at 3.13 Å and 3 Zr at 3.27 Å", "Mg": "8 Rh (6 at 2.79 and 2 at 2.80 Å) and 6 Sc at 3.13 Å", "Zr": "8 Rh (2 at 2.71 and 6 at 2.76 Å) and 6 Sc at 3.27 Å", "Rh1": "3 Zr at 2.76 Å, 1 Mg at 2.80 Å, 4 Sc (3 at 2.83 and 1 at 2.84 Å) and 6 Rh (3 at 3.16 and 3 at 3.19 Å)", "Rh2": "4 Sc (1 at 2.70 and 3 at 2.72 Å), 1 Zr at 2.71 Å, 3 Mg at 2.79 Å and 6 Rh (3 at 3.19 and 3 at 3.27 Å)"}, "lowest_mixture_of_other_formulas": [{"formula": "ScRh", "space_group": "Pm-3m", "share_of_atoms": 0.5, "formation_energy_eV_per_atom": -1.075, "structure_is_from": "the Materials Project"}, {"formula": "MgZrRh2", "space_group": "Fm-3m", "share_of_atoms": 0.5, "formation_energy_eV_per_atom": -0.85, "structure_is_from": "the Materials Project"}], "energy_above_that_mixture_meV_per_atom": 13}, "notes_on_the_results": {"notes": ["The formation energy is relative to hcp Sc (ferromagnetic in r²SCAN, unlike the real metal; the moments lower that metal by about 40 meV per Sc atom), hcp Mg, ω-Zr (lower in r²SCAN than its usual form) and fcc Rh.", "No lower state came from starting with parallel spins.", "Its electrons could fill whole bands, but these overlap the next by at least 1.16 eV."]}, "run_times": {"relaxation_and_ground_state": ["The learned potential PET-MAD, first guess at the structure, which DFT may not use (8 atoms): 26 s on 4 vCPUs (Intel Xeon).", "r²SCAN single point, 5 runs (8 atoms): from 8 s (64 k-points, spin-polarised) to 19 s (864 k-points) on 4 vCPUs (AMD EPYC), summing to 61 s.", "r²SCAN relaxation (8 atoms, 256 k-points, 5 steps): 14 s on 4 vCPUs (AMD EPYC).", "r²SCAN single point with band energies (8 atoms, 392 k-points, bands at 180 k-points): 9 s on 16 vCPUs (AMD EPYC).", "Together these used 9.1 vCPU-minutes."]}}